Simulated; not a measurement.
{"step": "Ge• + H₂ → Ge–H + H", "site": "a dangling bond on Ge, backed by two Ge and one O", "place": "0.3 Å into the Ge from interface 2, the lower (001) face of Ge under Al₂O₃", "stack": "Al₂O₃ on Ge(001)", "series": ["a molecule that passivates one dangling bond and frees an H atom (at H114, a dangling bond on Ge, backed by two Ge and one O) in a stack of Al₂O₃ on Ge(001), by the molecule", "the step X• + H₂ → X–H + H (X is the site's own atom), at the dangling bonds in a stack of Al₂O₃ on Ge(001)"], "model": "The clean cell has 242 atoms and is 11.4 × 11.4 Å in the plane. It repeats 17 Å of Ge and 13 Å of amorphous Al₂O₃, with no vacuum. The cell is a periodic stack of 17 Å of Ge(001), at its own r²SCAN lattice in the plane, and 13 Å of amorphous Al₂O₃, of about 3.1 g/cm³. The channel's two faces have 25 Ge–O and 4 Ge–H bonds, and 2 Ge–Ge between their own atoms. The film has just enough oxygen to close every shell. The learned potentials NEP89 and PET-MAD melted the film and cooled it over about 140 ps, with restraints that kept the faces' chosen bonds, the layers and a small dipole, and kept it from crystallising. It was chosen from several such quenches for a clean gap and a weak field in the channel, in r²SCAN. r²SCAN made and undid 12 defects in it, to let it settle, and relaxed its atoms and its period. A real interface has many local structures, and this is only one model. ", "method": "Plane-wave PAW DFT in our DFT code, with waves that fade out about a cutoff of 510 eV and end at 561, the one k-point (¼, ¼, ¼) and 0.01 eV of Gaussian smearing. A model of springs sketched routes for this step, with its possible partners and the sides from which they meet. PET-MAD and another learned potential followed those, and proposed 4 routes. The meta-GGA r²SCAN took a single point at each one's top, and relaxed the ends of each, with all atoms free in a fixed lattice. It ran a climbing-image nudged elastic band of five inner images on 2 of them, and the one with about the lowest top is given, with a preference for the named bonds and for low ends. The screened hybrid HSE06 then relaxed that route's ends and band again. The values in the double range-separated hybrid HISS and the long-range corrected hybrid LC-ωPBE are single points on HSE06's structures. The values in r²SCAN+rVV10 and the GGA RPBE are single points on r²SCAN's structures. The periodic images of each stage's fitted dipole are removed by this study's own model of layered dielectrics. Every functional's start, top and end were solved with a search for lower electronic states. This is one step at one site of one model, and another mechanism can be lower. The energies have no vibrations, tunnelling or temperature.", "known_errors": "Against 10 measured activation energies of H₂'s reaction with dangling bonds and of the H's loss, with zero-point terms, HSE06 was 0.35 eV off on average (16% of their size). That missed our marks, but beat predicting no change between like cases. The others' mean misses were: HISS 0.36 eV (17%), r²SCAN 0.39 eV (18%). At the Si and Ge of a channel, its barriers counted from H₂ in the gas were on average 0.33 eV too low (21%), and its energies to free an H atom 0.48 eV too high (18%). Some of the measured barriers count from H₂ dissolved in the oxide, which could move that first error by 0.1 eV (6%) either way. Those are all in Si, SiGe, SiC or SiO₂, and no other material's, passivant's or step's energy was checked. In 162 cases drawn at random, a wider search from another seed found a top over 0.1 eV lower in r²SCAN for 11, by up to 1.05 eV (65% of its barrier). In 124 cases, VASP's r²SCAN barrier on the same structures differed by 0.01 eV on average (0.9%). A site alone was relaxed once from the clean stack's structure, with no search for lower forms. ", "notes": ["In HSE06 and r²SCAN the H that is given off ends bonded to Ge1, and not as a free atom.", "In HSE06 and r²SCAN the program warned that an end may lie above its minimum, which would make the barrier from it too low.", "In HSE06 the path passes a well of at least 0.61 eV, so it is more than one step, and only one of its tops was climbed.", "In HSE06 the path dips at least 0.52 eV under its start on that side of the top, so the barrier from that dip is higher.", "In r²SCAN the path passes a well of at least 0.55 eV, so it is more than one step, and only one of its tops was climbed.", "In r²SCAN the path dips at least 0.05 eV under its start on that side of the top, so the barrier from that dip is higher."], "conventions": "The reaction energy is the end's less the start's. Each is this route's own local minimum, with the reactants or the products side by side, and their lowest form can lie well under it. Atoms keep their numbers in the clean stack, but for added ones and the site's own H, which follow those, and z runs across the layers. Each near atom is given in one periodic image, so a bond may cross the cell's edge. An IAO charge is an atom's charge in our DFT code's intrinsic atomic orbitals.", "bonds_in_HSE06": {"broken": ["Ge1–Ge10", "H243–H244"], "formed": ["Ge1–H244", "Ge4–H243"]}, "barrier_eV": {"HSE06": 0.94, "HISS": 1.01, "LC-ωPBE": 1.08, "r²SCAN": 0.92, "r²SCAN+rVV10": 0.92, "RPBE": 0.98}, "reverse_barrier_eV": {"HSE06": 0.72, "HISS": 0.87, "LC-ωPBE": 1.05, "r²SCAN": 0.64, "r²SCAN+rVV10": 0.62, "RPBE": 0.53}, "reaction_energy_eV": {"HSE06": 0.22, "HISS": 0.14, "LC-ωPBE": 0.03, "r²SCAN": 0.28, "r²SCAN+rVV10": 0.3, "RPBE": 0.45}, "eV over the neutral dangling bond alone and H₂ in the gas": {"start": {"HSE06": 0.37, "HISS": 0.28, "LC-ωPBE": 0.24, "r²SCAN": 0.31, "r²SCAN+rVV10": 0.2, "RPBE": 0.74}, "top": {"HSE06": 1.31, "HISS": 1.29, "LC-ωPBE": 1.32, "r²SCAN": 1.23, "r²SCAN+rVV10": 1.12, "RPBE": 1.71}, "end": {"HSE06": 0.59, "HISS": 0.41, "LC-ωPBE": 0.28, "r²SCAN": 0.58, "r²SCAN+rVV10": 0.5, "RPBE": 1.19}}, "eV over the neutral passivated site alone and a free H atom": {"start": {"HSE06": -1.28, "HISS": -1.22, "LC-ωPBE": -1.11, "r²SCAN": -1.45, "r²SCAN+rVV10": -1.52, "RPBE": -1.32}, "top": {"HSE06": -0.34, "HISS": -0.2, "LC-ωPBE": -0.03, "r²SCAN": -0.53, "r²SCAN+rVV10": -0.6, "RPBE": -0.35}, "end": {"HSE06": -1.06, "HISS": -1.08, "LC-ωPBE": -1.08, "r²SCAN": -1.18, "r²SCAN+rVV10": -1.22, "RPBE": -0.87}}, "reaction_energy_between_the_separated_parts_eV": {"HSE06": 1.65, "HISS": 1.49, "LC-ωPBE": 1.35, "r²SCAN": 1.76, "r²SCAN+rVV10": 1.72, "RPBE": 2.06}, "agreement_of_the_functionals": {"spread_of_the_barrier": "0.16 eV, or 17% of HSE06's barrier", "all_give_the_reaction_energy_one_sign": true}, "paths": {"HSE06": {"distance_along_it_angstrom": [0.0, 1.4, 3.7, 5.56, 7.66, 9.42, 11.28], "uncorrected_energy_eV": [0.0, 0.09, -0.52, 0.34, 0.49, 0.94, 0.22], "lengths_angstrom": {"Ge1–Ge10": [2.51, 2.51, 2.49, 2.51, 2.51, 2.47, 3.08], "Ge1–H244": [3.08, 3.27, 3.64, 3.53, 2.95, 2.48, 1.55], "Ge4–H243": [2.52, 2.42, 1.54, 1.55, 1.5, 1.51, 1.5], "H243–H244": [0.75, 0.75, 1.4, 2.64, 2.59, 2.92, 4.3]}}, "r²SCAN": {"distance_along_it_angstrom": [0.0, 2.17, 4.68, 6.85, 7.56, 9.46, 11.35], "uncorrected_energy_eV": [0.0, 0.49, -0.05, 0.47, 0.54, 0.92, 0.28], "lengths_angstrom": {"Ge1–Ge10": [2.51, 2.5, 2.5, 2.52, 2.55, 2.47, 3.1], "Ge1–H244": [3.08, 3.56, 3.52, 2.89, 2.82, 2.47, 1.55], "Ge4–H243": [2.51, 2.12, 1.54, 1.49, 1.5, 1.51, 1.5], "H243–H244": [0.75, 0.76, 2.36, 2.56, 2.54, 2.89, 4.29]}}}, "hydrogen's_vibrations_in_r²SCAN": {"moving_atoms_with_all_others_held": ["H243", "H244"], "harmonic_modes_per_cm": {"start": [277, 331, 477, 570, 618, 4315], "top": [333, 448, 526, 777, 1280, 2192], "end": [466, 565, 695, 811, 1938, 2220], "H₂ in the gas": [4437]}, "note": "The top's unstable mode needs atoms that are held here, so it isn't among these, and the top's zero-point term keeps a mode too many.", "zero_point_energy_to_add_eV": {"barrier": {"H": -0.064, "D": -0.045}, "top_over_H₂_in_the_gas": {"H": 0.07, "D": 0.05}, "reverse_barrier": {"H": -0.071, "D": -0.05}, "reaction_energy": {"H": 0.007, "D": 0.005}}}, "rates": {"about": "Estimates as (kT/h) exp(−barrier/kT), with any zero-point term above, and with no entropy or tunnelling. They are for atoms that already lie as at that end, so the supply of a reactant isn't in them. A barrier under 0.15 eV has none, nor has a path with no top between its ends, or an end that is held or that lies over a dip. The isotope ratio is from the harmonic partition functions of the modes above. An error of 0.1 eV is a factor of 18 at 125 °C, and of 6 at 400 °C.", "forward at 125 °C": {"log10_per_second": {"r²SCAN": 2.1, "r²SCAN+rVV10": 2.1, "RPBE": 1.3}, "spread_in_decades": 0.8, "rate_over_that_with_D_for_every_moving_H": 2.1}, "forward at 400 °C": {"log10_per_second": {"r²SCAN": 6.7, "r²SCAN+rVV10": 6.7, "RPBE": 6.3}, "spread_in_decades": 0.4, "rate_over_that_with_D_for_every_moving_H": 1.6}, "reverse at 125 °C": {"log10_per_second": {"HSE06": 4.7, "HISS": 2.8, "LC-ωPBE": 0.5, "r²SCAN": 5.7, "r²SCAN+rVV10": 6.0, "RPBE": 7.1}, "spread_in_decades": 6.6, "rate_over_that_with_D_for_every_moving_H": 1.6}, "reverse at 400 °C": {"log10_per_second": {"HSE06": 8.3, "HISS": 7.2, "LC-ωPBE": 5.8, "r²SCAN": 8.9, "r²SCAN+rVV10": 9.0, "RPBE": 9.7}, "spread_in_decades": 3.9, "rate_over_that_with_D_for_every_moving_H": 1.2}}, "electrons_in_HSE06": {"gap of Ge, eV": 0.67, "start": {"iao_charges": {"H243": 0.0, "H244": 0.04, "Ge4": 0.62}, "hirshfeld_spins": {"Ge4": 0.41, "Ge15": 0.1, "Ge10": 0.08}, "localised orbitals over the valence edge of Ge": [{"eV": -0.36, "spin": "up", "filling": 1.0, "largest_shares": {"Ge4": 0.27, "Ge15": 0.09, "Ge10": 0.07, "O110": 0.05}}, {"eV": 0.77, "spin": "down", "filling": 0.0, "largest_shares": {"Ge4": 0.22, "Ge15": 0.08, "Ge10": 0.07, "O110": 0.03}}]}, "top": {"iao_charges": {"H243": 0.0, "H244": -0.03, "Ge4": 0.67}, "hirshfeld_spins": {"Ge19": 0.18, "H244": 0.16, "Ge10": 0.1, "Ge4": 0.07}, "localised orbitals over the valence edge of Ge": [{"eV": 0.41, "spin": "down", "filling": 0.0, "largest_shares": {"Ge19": 0.15, "H244": 0.15, "Ge10": 0.08, "Ge4": 0.05}}]}, "end": {"iao_charges": {"H243": -0.01, "H244": -0.11, "Ge4": 0.66}, "hirshfeld_spins": {"Ge10": 0.41, "Ge1": 0.07}}}, "ends_in_HSE06": {"start": [{"atom": "H243", "bonds_angstrom": {"H244": 0.747}}, {"atom": "H244", "bonds_angstrom": {"H243": 0.747}}, {"atom": "Ge4", "bonds_angstrom": {"O110": 1.812, "Ge10": 2.509, "Ge15": 2.513}, "bond_angles_degrees": [99.6, 107.1, 111.9]}], "end": [{"atom": "H243", "bonds_angstrom": {"Ge4": 1.504}}, {"atom": "H244", "bonds_angstrom": {"Ge1": 1.555}}, {"atom": "Ge4", "bonds_angstrom": {"H243": 1.504, "O110": 1.794, "Ge10": 2.471, "Ge15": 2.485}, "bond_angles_degrees": [94.4, 97.6, 112.2, 115.0, 117.5, 121.3]}]}, "near_atoms_in_HSE06_angstrom": {"start": {"H244": [0.03, -0.13, -1.83], "Ge10": [-1.04, -0.98, 1.33], "Ge4": [0.56, -2.18, -0.19], "Ge1": [-2.33, 0.69, -0.03], "O110": [1.95, -1.12, -0.67], "Ge13": [1.57, 1.63, 1.3], "O108": [-1.43, 2.08, -1.01], "H243": [-0.55, -0.6, -1.81], "Ge18": [0.25, 0.31, 2.92], "Ge2": [-0.01, 2.96, -0.1], "O111": [-2.85, -0.32, -1.34], "Ge5": [3.05, 0.09, 0.05], "O166": [0.34, 1.26, -3.64], "O173": [-1.95, -3.05, -1.02], "Al159": [-3.22, -2.01, -1.42], "Ge15": [1.45, -3.89, 1.42], "Al184": [-0.16, -0.25, -4.38], "O204": [-1.64, -1.11, -3.97], "O190": [1.24, -1.34, -4.26], "Ge9": [-4.07, 1.77, 1.36], "O149": [-2.61, 1.4, -3.71], "Al196": [1.98, 1.51, -4.13], "Al191": [-3.25, -0.26, -3.68], "O121": [-0.47, -3.43, -3.46], "Al218": [-1.43, -4.41, -2.01], "O215": [2.56, -3.11, -3.1], "Al195": [1.07, -3.09, -4.15], "O181": [-0.08, -5.25, -1.36]}, "top, those over 0.1 Å from the start": {"H244": [0.0, 0.0, 0.0], "Ge10": [-0.94, -0.82, 1.19], "Ge4": [0.72, -2.08, -0.24], "O110": [2.14, -1.11, -0.75], "H243": [0.15, -2.45, -1.58], "O111": [-2.76, -0.34, -1.41], "O173": [-2.04, -3.13, -0.98]}, "end, those over 0.1 Å from the start": {"H244": [-1.04, 0.83, 0.68], "Ge10": [-1.08, -1.3, 1.45], "Ge1": [-2.33, 1.0, -0.17], "O110": [1.9, -1.0, -0.65], "O108": [-1.43, 2.31, -1.21], "H243": [0.23, -2.65, -1.49], "Ge18": [0.23, 0.2, 2.88], "Ge2": [0.04, 3.0, -0.18], "O111": [-2.59, -0.3, -1.3], "O173": [-2.06, -3.12, -0.96], "Al159": [-3.17, -1.93, -1.38]}}, "other_routes_in_r²SCAN": ["It came to the given one's energies again."], "run_times": ["r²SCAN relaxation in our DFT code (242 atoms): 102 s on 16 vCPUs (AMD EPYC).", "r²SCAN single point with a search for lower states in our DFT code, 5 runs (241 to 243 atoms): 150 to 440 s each on 16 vCPUs (AMD EPYC, Intel Xeon 6975P-C).", "sketches of the reaction's routes from a model of springs: 5 s on 2 vCPUs (Intel Xeon).", "searches for saddles and their ends with a learned potential, and not DFT (243 atoms): 40 s on one shared H100.", "r²SCAN single point in our DFT code, 4 runs (243 atoms): 126 to 213 s each on 16 vCPUs (Intel Xeon).", "r²SCAN relaxation of a reaction's end in our DFT code, 9 runs (241 to 243 atoms): 220 to 731 s each on 16 vCPUs (AMD EPYC, Intel Xeon).", "search of the reaction's routes with the learned potential PET-MAD (243 atoms): 1,216 s on 16 vCPUs (AMD EPYC).", "r²SCAN elastic band in our DFT code, 2 runs (243 atoms): 3,597 to 4,805 s each on 32 vCPUs (AMD EPYC).", "HSE06 relaxation in our DFT code (242 atoms): 231 s on 32 vCPUs (AMD EPYC).", "HSE06 single point with a search for lower states in our DFT code, 4 runs (242 to 243 atoms): 49 to 73 s each on one H100.", "HSE06 relaxation of a reaction's end in our DFT code, 3 runs (241 to 243 atoms): 25 to 26 s each on one H100.", "HSE06 elastic band in our DFT code (243 atoms): 620 s on one H100.", "HSE06 single point with a search for lower states in our DFT code (241 atoms): 1,508 s on 32 vCPUs (Intel Xeon).", "HISS single point with a search for lower states in our DFT code, 4 runs (241 to 243 atoms): 60 to 81 s each on one H100.", "HISS single point with a search for lower states in our DFT code (242 atoms): 83 s on one H200.", "RPBE single point with a search for lower states in our DFT code, 5 runs (241 to 243 atoms): 232 to 581 s each on 16 vCPUs (Intel Xeon, Intel Xeon 6975P-C).", "r²SCAN+rVV10 single point with a search for lower states in our DFT code, 5 runs (241 to 243 atoms): 265 to 999 s each on 16 vCPUs (AMD EPYC, Intel Xeon, Intel Xeon 6975P-C).", "LC-ωPBE single point with a search for lower states in our DFT code, 4 runs (241 to 243 atoms): 99 to 185 s each on one H100.", "LC-ωPBE single point with a search for lower states in our DFT code (242 atoms): 7,113 s on 32 vCPUs (Intel Xeon).", "r²SCAN displacements of hydrogen in our DFT code, 3 runs (243 atoms): 948 to 2,950 s each on 16 vCPUs (AMD EPYC, Intel Xeon, Intel Xeon 6975P-C)."]}